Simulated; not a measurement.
{"subject": "A step of wet etching: the Si–O bond of SiF₃–OSi(OH)₃, attacked in water by F⁻, with 6 further water molecules", "context": "The cluster is a free molecule that stands for one site of SiO₂, with no lattice to hold it. The etchant is met in ammonium fluoride and buffered HF. Clusters and etchants are crossed systematically, so this needn't be a workable etch, and one step's rate isn't a film's etch rate.", "cluster_smiles": "O[Si](O)(O)[O:2][Si:1](F)(F)F", "etchant_smiles": "[F-:3]", "numbered_atoms": "1 is the centre, 2 leaves it, and 3 or an atom like it attacks. Protons on N, O, S and halogens are free to move, so the names are of the starting forms.", "total_charge": -1, "method": {"search": "A learned potential (OrbMol-v2), with a correction for the solvent that we fitted to DFT, searched at random for the complexes, intermediates and saddles, with protons passing directly or by way of the other molecules. It kept only paths on which the named etchant breaks the named bond, though a water may bind the centre too, and which leave the cluster's other bonds whole. So an attack by another of the molecules, on another bond or on a capping group may be faster. Most of that search ran on a quicker network that we taught to copy the potential, which then refined the lowest. All structures are closed shells, so no path by way of radicals, or of the solid's own electrons and holes, was searched.", "structures_and_vibrations": "B3LYP-D4 in PySCF, in a C-PCM continuum of water with SMD's radii (but at least 2 Å for metals), then converged the lowest candidates, followed each saddle downhill to both its ends by relaxations in short steps, and gave the vibrations, by differences of its forces. Its basis is def2-SVP on H to F, and def2-TZVP on heavier atoms without the main groups' f functions, with diffuse functions on N, chalcogens and halogens. Every structure, vibration and energy here is from DFT or beyond. ", "energies": "Final energies are single points by PySCF, in the def2-TZVPD basis with density fitting, in SMD's continuum of water at 25 °C, with SMD18's radii for Br and I and at least 2 Å for each metal. Elements past Kr have def2's scalar-relativistic core potentials, and there is no other relativity, no spin–orbit coupling and no counterpoise correction. The second continuum is C-PCM, with 1.2 times the van der Waals radii (1.32 Å for H, and at least 2.4 Å for metals) and no surface tensions. The values in a vacuum are on the same structures. There most ions with two or more negative charges don't bind their last electrons, which only the basis holds in. CCSD(T) is a composite estimate of its basis limit in a vacuum, with ωB97M-V's solvation energy added: Hartree–Fock in quadruple zeta, MP2's correlation extrapolated from triple and quadruple zeta (both by PySCF), and Psi4's DLPNO-CCSD(T) less its local MP2 in triple zeta, with its normal cut-offs, but for a tight one on pairs and looser ones on triples. The bases are jun-cc-pV(n+d)Z for H, B to F and Al to Cl, cc-pwCVnZ for the d block, and aug-cc-pwCVnZ less its highest diffuse shell for the heavier p block, with core potentials from Cu on. The d block's outer cores and the heavier p block's d shells are correlated, and other cores are frozen. On 14 small reactions of ours, the local approximation was 0.014 eV (0.6% of their mean size) from canonical CCSD(T) on average, and at most 0.04 eV (3%), and bound every complex a little too weakly.", "charges_and_bond_orders": "Charges, Wiberg's bond orders (both in intrinsic atomic orbitals) and frontier levels are ωB97M-V's in SMD. Atoms are numbered by their lines in that point's own structure, and angles are in degrees.", "free_energies": "A free energy adds to each method's energy the zero-point and thermal terms of a rigid rotor and harmonic oscillator, with Grimme's free-rotor entropy for soft modes, at 1 mol/L. Each state is the lowest arrangement that was found for it, with no symmetry number or entropy of conformers, so values are for one bond. Changes of conformer and of hydrogen bonds, the moves of protons away from an intermediate's centre or within the reactants' and products' complexes, and a metal's uptake of water are all taken to be fast.", "barriers_and_rates": "The barrier is the largest rise in free energy along the path, from the separate reactants, their complex, or any intermediate that is reached before that rise's top. B3LYP-D4, with estimated thermal terms, judges which minima off the path are so reached. But where such a minimum seemed deep enough to raise the barrier, and its way in lay within about 30 kJ/mol of that top, ωB97M-V at 25 °C settles it for all methods. Every method's barrier is along the path that is lowest by ωB97M-V, which needn't be its own lowest. Rates are Eyring's, with no tunnelling or recrossing. The continuum is that of pure water at 25 °C at every temperature, which is a rough stand-in for a hot or concentrated bath, and its own entropy is counted in the energy. Bringing molecules together costs a gas's entropy here, so a barrier from the separate reactants probably grows too fast with temperature, by roughly 15 kJ/mol in 100 K, and these rates give no reliable activation energy."}, "known_errors": "These calculations missed their check against measurements, in every method. On 31 measured rates of molecules in water, ωB97M-V's barriers are 13 kJ/mol (17%) off on average, which is over a hundredfold in rate. It orders 49 of 53 clearly different pairs of molecules' rates rightly, but its differences are about as far off as the measured ones are large. Against 19 etch rates of Si, Ge and their compounds, each taken as one site's barrier, it's 27 kJ/mol (30%) off, and orders only 16 of 21 clear pairs rightly, so it doesn't predict selectivities. Its 22 activation energies are 30 kJ/mol (51%) too low on average. No molecule tested an oxidation, fluoride's attack on Si, or any bond of Si or Ge but Si–O, and nothing tested HfO₂, ZrO₂, a low-k film or any III–V compound but AlN. For Si–O bonds, ωB97M-V's barriers are 13 kJ/mol (19%) too high on average for four methylsiloxanes with H₃O⁺ and OH⁻, but 30 (30%) too low against six etch rates of silica. In our own tests, three new searches in place of the one, with an earlier and less thorough way of following them up, moved 102 barriers by 4 kJ/mol (6%) on average, 13 of them by over 10, and by at most 26. Converging and vibrating the structures again in a triple-zeta basis on every atom moved 21 smaller cases' barriers by 1.2 kJ/mol (1.4%) on average, and by at most 4. The forces leave out the grid's response. Adding it, on a finer grid, moved 34 structures' free energies by 0.3 kJ/mol on average (0.4% of a typical barrier), and by at most 3.", "separate_reactants": {"about": "The zero of every level is the cluster alone at 1 mol/L, and the etchant together with its waters at 1 mol/L, each in the continuum. The etchant's waters are arranged as in a further search, for forms with fewer hydrogen bonds, whose softer vibrations lower the free energy. ", "cluster": {"centre": "Si6", "centre's_charge": 2.16, "centre's_neighbours": [{"atoms": "Si6–O5", "group": "O(Si), which leaves", "length_ang": 1.58, "bond_order": 0.79, "charge": -1.03, "hydrogen_bonds_accepted": 0}, {"atoms": "Si6–F7", "group": "F", "length_ang": 1.584, "bond_order": 0.66, "charge": -0.57, "hydrogen_bonds_accepted": 0, "angle_from_the_leaving_atom": 112}, {"atoms": "Si6–F8", "group": "F", "length_ang": 1.582, "bond_order": 0.67, "charge": -0.57, "hydrogen_bonds_accepted": 0, "angle_from_the_leaving_atom": 111}, {"atoms": "Si6–F9", "group": "F", "length_ang": 1.584, "bond_order": 0.66, "charge": -0.57, "hydrogen_bonds_accepted": 0, "angle_from_the_leaving_atom": 112}], "highest_filled_eV": -11.769, "lowest_empty_eV": 0.443, "imaginary_modes_counted_as_real_per_cm": ["36i"]}, "etchant_with_its_waters": {"molecules": "F⁻ + 6 H₂O", "highest_filled_eV": -11.14, "imaginary_modes_counted_as_real_per_cm": ["4i"]}}, "mechanism": "associative: the centre takes a new group, and the bond breaks afterwards", "lowest_path_found": [{"point": "the reactants' complex", "molecules": "Si₂H₃O₄F₃ + F⁻ + 6 H₂O", "free_energy_at_25_C_kJ_per_mol": {"ωB97M-V": 16.3, "PBE0-D3(BJ)": 9.6, "r²SCAN-D4": 3.2, "LC-ωPBE-D3(BJ)": 21.5, "ωB97M-V in C-PCM": 1.1}, "energy_without_thermal_terms_by_ωB97M-V_kJ_per_mol": -73.9, "centre": "Si6", "centre's_charge": 2.12, "centre's_neighbours": [{"atoms": "Si6–O5", "group": "O(Si), which leaves", "length_ang": 1.573, "bond_order": 0.8, "charge": -1.02, "hydrogen_bonds_accepted": 0}, {"atoms": "Si6–F7", "group": "F", "length_ang": 1.588, "bond_order": 0.66, "charge": -0.57, "hydrogen_bonds_accepted": 0, "angle_from_the_leaving_atom": 114}, {"atoms": "Si6–F8", "group": "F", "length_ang": 1.593, "bond_order": 0.65, "charge": -0.57, "hydrogen_bonds_accepted": 0, "angle_from_the_leaving_atom": 111}, {"atoms": "Si6–F9", "group": "F", "length_ang": 1.584, "bond_order": 0.66, "charge": -0.57, "hydrogen_bonds_accepted": 0, "angle_from_the_leaving_atom": 113}]}, {"point": "saddle 1", "what": "Between the two ends of its descents, Si6–F10 forms.", "unstable_mode_per_cm": "67i", "that_mode_mostly_changes": ["Si6–F10"], "free_energy_at_25_C_kJ_per_mol": {"ωB97M-V": 16.7, "PBE0-D3(BJ)": 16.4, "r²SCAN-D4": 5.7, "LC-ωPBE-D3(BJ)": 24.0, "ωB97M-V in C-PCM": 13.4}, "energy_without_thermal_terms_by_ωB97M-V_kJ_per_mol": -70.9, "centre": "Si6", "centre's_charge": 2.1, "centre's_neighbours": [{"atoms": "Si6–O5", "group": "O(Si), which leaves", "length_ang": 1.58, "bond_order": 0.78, "charge": -1.02, "hydrogen_bonds_accepted": 0}, {"atoms": "Si6–F7", "group": "F", "length_ang": 1.615, "bond_order": 0.61, "charge": -0.59, "hydrogen_bonds_accepted": 0, "angle_from_the_leaving_atom": 104}, {"atoms": "Si6–F8", "group": "F", "length_ang": 1.592, "bond_order": 0.65, "charge": -0.57, "hydrogen_bonds_accepted": 0, "angle_from_the_leaving_atom": 118}, {"atoms": "Si6–F9", "group": "F", "length_ang": 1.591, "bond_order": 0.65, "charge": -0.57, "hydrogen_bonds_accepted": 0, "angle_from_the_leaving_atom": 118}, {"atoms": "Si6–F10", "group": "F", "length_ang": 2.395, "bond_order": 0.15, "charge": -0.63, "hydrogen_bonds_accepted": 4, "angle_from_the_leaving_atom": 82}]}, {"point": "intermediate 1", "what": "an adduct", "molecules": "Si₂H₃O₄F₄⁻ + 6 H₂O", "free_energy_at_25_C_kJ_per_mol": {"ωB97M-V": -30.6, "PBE0-D3(BJ)": -32.5, "r²SCAN-D4": -36.3, "LC-ωPBE-D3(BJ)": -24.3, "ωB97M-V in C-PCM": -41.8}, "energy_without_thermal_terms_by_ωB97M-V_kJ_per_mol": -126.4, "centre": "Si6", "centre's_charge": 2.05, "centre's_neighbours": [{"atoms": "Si6–O5", "group": "O(Si), which leaves", "length_ang": 1.638, "bond_order": 0.7, "charge": -1.03, "hydrogen_bonds_accepted": 0}, {"atoms": "Si6–F7", "group": "F", "length_ang": 1.715, "bond_order": 0.49, "charge": -0.62, "hydrogen_bonds_accepted": 1, "angle_from_the_leaving_atom": 91}, {"atoms": "Si6–F8", "group": "F", "length_ang": 1.633, "bond_order": 0.6, "charge": -0.6, "hydrogen_bonds_accepted": 0, "angle_from_the_leaving_atom": 120}, {"atoms": "Si6–F9", "group": "F", "length_ang": 1.635, "bond_order": 0.6, "charge": -0.6, "hydrogen_bonds_accepted": 0, "angle_from_the_leaving_atom": 120}, {"atoms": "Si6–F10", "group": "F", "length_ang": 1.705, "bond_order": 0.51, "charge": -0.62, "hydrogen_bonds_accepted": 1, "angle_from_the_leaving_atom": 94}]}, {"point": "saddle 2", "what": "Between the two ends of its descents, Si6–O16 forms.", "unstable_mode_per_cm": "94i", "that_mode_mostly_changes": ["Si6–O16"], "free_energy_at_25_C_kJ_per_mol": {"ωB97M-V": -12.0, "PBE0-D3(BJ)": -8.3, "r²SCAN-D4": -15.4, "LC-ωPBE-D3(BJ)": -1.4, "ωB97M-V in C-PCM": -23.9}, "energy_without_thermal_terms_by_ωB97M-V_kJ_per_mol": -108.7, "centre": "Si6", "centre's_charge": 2.03, "centre's_neighbours": [{"atoms": "Si6–O5", "group": "O(Si), which leaves", "length_ang": 1.661, "bond_order": 0.66, "charge": -1.03, "hydrogen_bonds_accepted": 0}, {"atoms": "Si6–F7", "group": "F", "length_ang": 1.647, "bond_order": 0.59, "charge": -0.61, "hydrogen_bonds_accepted": 0, "angle_from_the_leaving_atom": 145}, {"atoms": "Si6–F8", "group": "F", "length_ang": 1.634, "bond_order": 0.58, "charge": -0.61, "hydrogen_bonds_accepted": 0, "angle_from_the_leaving_atom": 109}, {"atoms": "Si6–F9", "group": "F", "length_ang": 1.702, "bond_order": 0.51, "charge": -0.62, "hydrogen_bonds_accepted": 1, "angle_from_the_leaving_atom": 91}, {"atoms": "Si6–F10", "group": "F", "length_ang": 1.7, "bond_order": 0.51, "charge": -0.61, "hydrogen_bonds_accepted": 1, "angle_from_the_leaving_atom": 89}, {"atoms": "Si6–O16", "group": "OH₂", "length_ang": 2.93, "bond_order": 0.06, "charge": -0.81, "hydrogen_bonds_accepted": 0, "angle_from_the_leaving_atom": 75}]}, {"point": "intermediate 2", "what": "an adduct", "molecules": "Si₂H₅O₅F₄⁻ + 5 H₂O", "free_energy_at_25_C_kJ_per_mol": {"ωB97M-V": -33.5, "PBE0-D3(BJ)": -26.6, "r²SCAN-D4": -38.6, "LC-ωPBE-D3(BJ)": -25.1, "ωB97M-V in C-PCM": -40.9}, "energy_without_thermal_terms_by_ωB97M-V_kJ_per_mol": -141.9, "centre": "Si6", "centre's_charge": 1.97, "centre's_neighbours": [{"atoms": "Si6–O5", "group": "O(Si), which leaves", "length_ang": 1.749, "bond_order": 0.55, "charge": -1.02, "hydrogen_bonds_accepted": 1}, {"atoms": "Si6–F7", "group": "F", "length_ang": 1.683, "bond_order": 0.52, "charge": -0.64, "hydrogen_bonds_accepted": 0, "angle_from_the_leaving_atom": 90}, {"atoms": "Si6–F8", "group": "F", "length_ang": 1.706, "bond_order": 0.5, "charge": -0.61, "hydrogen_bonds_accepted": 1, "angle_from_the_leaving_atom": 92}, {"atoms": "Si6–F9", "group": "F", "length_ang": 1.694, "bond_order": 0.52, "charge": -0.65, "hydrogen_bonds_accepted": 0, "angle_from_the_leaving_atom": 177}, {"atoms": "Si6–F10", "group": "F", "length_ang": 1.71, "bond_order": 0.49, "charge": -0.62, "hydrogen_bonds_accepted": 1, "angle_from_the_leaving_atom": 92}, {"atoms": "Si6–O16", "group": "OH₂", "length_ang": 1.898, "bond_order": 0.4, "charge": -0.71, "hydrogen_bonds_accepted": 0, "angle_from_the_leaving_atom": 90}]}, {"point": "saddle 3", "what": "Between the two ends of its descents, H31 moves from O16 to O13.", "unstable_mode_per_cm": "330i", "that_mode_mostly_changes": ["O16–H31", "O13–H31"], "free_energy_at_25_C_kJ_per_mol": {"ωB97M-V": -13.2, "PBE0-D3(BJ)": -12.1, "r²SCAN-D4": -26.4, "LC-ωPBE-D3(BJ)": -9.1, "ωB97M-V in C-PCM": -18.3}, "energy_without_thermal_terms_by_ωB97M-V_kJ_per_mol": -118.5, "note": "By ωB97M-V, with the thermal terms, it lies under a neighbouring minimum, and so is no barrier from that side.", "centre": "Si6", "centre's_charge": 1.96, "centre's_neighbours": [{"atoms": "Si6–O5", "group": "O(Si), which leaves", "length_ang": 1.735, "bond_order": 0.55, "charge": -1.04, "hydrogen_bonds_accepted": 0}, {"atoms": "Si6–F7", "group": "F", "length_ang": 1.708, "bond_order": 0.51, "charge": -0.65, "hydrogen_bonds_accepted": 0, "angle_from_the_leaving_atom": 175}, {"atoms": "Si6–F8", "group": "F", "length_ang": 1.698, "bond_order": 0.52, "charge": -0.65, "hydrogen_bonds_accepted": 0, "angle_from_the_leaving_atom": 93}, {"atoms": "Si6–F9", "group": "F", "length_ang": 1.726, "bond_order": 0.48, "charge": -0.64, "hydrogen_bonds_accepted": 1, "angle_from_the_leaving_atom": 92}, {"atoms": "Si6–F10", "group": "F", "length_ang": 1.726, "bond_order": 0.47, "charge": -0.63, "hydrogen_bonds_accepted": 1, "angle_from_the_leaving_atom": 90}, {"atoms": "Si6–O16", "group": "OH", "length_ang": 1.842, "bond_order": 0.45, "charge": -0.78, "hydrogen_bonds_accepted": 2, "angle_from_the_leaving_atom": 88}], "other_changing_bonds": [{"atoms": "O13–H31", "length_ang": 1.144, "bond_order": 0.49}, {"atoms": "O16–H31", "length_ang": 1.29, "bond_order": 0.35}]}, {"point": "intermediate 3", "what": "an adduct", "molecules": "Si₂H₄O₅F₄²⁻ + H₃O⁺ + 4 H₂O", "free_energy_at_25_C_kJ_per_mol": {"ωB97M-V": -8.3, "PBE0-D3(BJ)": -7.2, "r²SCAN-D4": -21.4, "LC-ωPBE-D3(BJ)": -4.1, "ωB97M-V in C-PCM": -12.6}, "energy_without_thermal_terms_by_ωB97M-V_kJ_per_mol": -117.1, "centre": "Si6", "centre's_charge": 1.95, "centre's_neighbours": [{"atoms": "Si6–O5", "group": "O(Si), which leaves", "length_ang": 1.738, "bond_order": 0.55, "charge": -1.04, "hydrogen_bonds_accepted": 0}, {"atoms": "Si6–F7", "group": "F", "length_ang": 1.71, "bond_order": 0.51, "charge": -0.65, "hydrogen_bonds_accepted": 0, "angle_from_the_leaving_atom": 176}, {"atoms": "Si6–F8", "group": "F", "length_ang": 1.702, "bond_order": 0.51, "charge": -0.65, "hydrogen_bonds_accepted": 0, "angle_from_the_leaving_atom": 93}, {"atoms": "Si6–F9", "group": "F", "length_ang": 1.73, "bond_order": 0.47, "charge": -0.64, "hydrogen_bonds_accepted": 1, "angle_from_the_leaving_atom": 92}, {"atoms": "Si6–F10", "group": "F", "length_ang": 1.73, "bond_order": 0.47, "charge": -0.63, "hydrogen_bonds_accepted": 1, "angle_from_the_leaving_atom": 90}, {"atoms": "Si6–O16", "group": "OH", "length_ang": 1.822, "bond_order": 0.47, "charge": -0.8, "hydrogen_bonds_accepted": 2, "angle_from_the_leaving_atom": 89}]}, {"point": "saddle 4", "what": "Between the two ends of its descents, H28 moves from O13 to O5.", "unstable_mode_per_cm": "547i", "that_mode_mostly_changes": ["O13–H28", "O5–H28"], "free_energy_at_25_C_kJ_per_mol": {"ωB97M-V": -9.4, "PBE0-D3(BJ)": -8.5, "r²SCAN-D4": -22.1, "LC-ωPBE-D3(BJ)": -6.7, "ωB97M-V in C-PCM": -18.7}, "energy_without_thermal_terms_by_ωB97M-V_kJ_per_mol": -104.2, "note": "By ωB97M-V, with the thermal terms, it lies under a neighbouring minimum, and so is no barrier from that side.", "centre": "Si6", "centre's_charge": 1.96, "centre's_neighbours": [{"atoms": "Si6–O5", "group": "OH(Si), which leaves", "length_ang": 1.854, "bond_order": 0.43, "charge": -0.92, "hydrogen_bonds_accepted": 0}, {"atoms": "Si6–F7", "group": "F", "length_ang": 1.695, "bond_order": 0.52, "charge": -0.65, "hydrogen_bonds_accepted": 0, "angle_from_the_leaving_atom": 89}, {"atoms": "Si6–F8", "group": "F", "length_ang": 1.693, "bond_order": 0.52, "charge": -0.64, "hydrogen_bonds_accepted": 0, "angle_from_the_leaving_atom": 179}, {"atoms": "Si6–F9", "group": "F", "length_ang": 1.716, "bond_order": 0.48, "charge": -0.64, "hydrogen_bonds_accepted": 0, "angle_from_the_leaving_atom": 88}, {"atoms": "Si6–F10", "group": "F", "length_ang": 1.716, "bond_order": 0.48, "charge": -0.62, "hydrogen_bonds_accepted": 1, "angle_from_the_leaving_atom": 89}, {"atoms": "Si6–O15", "group": "OH", "length_ang": 1.77, "bond_order": 0.54, "charge": -0.86, "hydrogen_bonds_accepted": 2, "angle_from_the_leaving_atom": 87}], "other_changing_bonds": [{"atoms": "O5–H28", "length_ang": 1.194, "bond_order": 0.42}, {"atoms": "O13–H28", "length_ang": 1.224, "bond_order": 0.41}]}, {"point": "intermediate 4", "what": "an adduct", "molecules": "Si₂H₅O₅F₄⁻ + 5 H₂O", "free_energy_at_25_C_kJ_per_mol": {"ωB97M-V": -16.0, "PBE0-D3(BJ)": -7.5, "r²SCAN-D4": -21.9, "LC-ωPBE-D3(BJ)": -6.3, "ωB97M-V in C-PCM": -25.5}, "energy_without_thermal_terms_by_ωB97M-V_kJ_per_mol": -117.1, "centre": "Si6", "centre's_charge": 1.97, "centre's_neighbours": [{"atoms": "Si6–O5", "group": "OH(Si), which leaves", "length_ang": 1.967, "bond_order": 0.35, "charge": -0.85, "hydrogen_bonds_accepted": 0}, {"atoms": "Si6–F7", "group": "F", "length_ang": 1.702, "bond_order": 0.5, "charge": -0.62, "hydrogen_bonds_accepted": 0, "angle_from_the_leaving_atom": 83}, {"atoms": "Si6–F8", "group": "F", "length_ang": 1.678, "bond_order": 0.54, "charge": -0.64, "hydrogen_bonds_accepted": 0, "angle_from_the_leaving_atom": 175}, {"atoms": "Si6–F9", "group": "F", "length_ang": 1.716, "bond_order": 0.49, "charge": -0.61, "hydrogen_bonds_accepted": 1, "angle_from_the_leaving_atom": 88}, {"atoms": "Si6–F10", "group": "F", "length_ang": 1.696, "bond_order": 0.5, "charge": -0.61, "hydrogen_bonds_accepted": 1, "angle_from_the_leaving_atom": 87}, {"atoms": "Si6–O16", "group": "OH", "length_ang": 1.72, "bond_order": 0.6, "charge": -0.89, "hydrogen_bonds_accepted": 1, "angle_from_the_leaving_atom": 89}]}, {"point": "saddle 5", "what": "Between the two ends of its descents, Si6–O5 breaks.", "unstable_mode_per_cm": "66i", "that_mode_mostly_changes": ["O5–Si6"], "free_energy_at_25_C_kJ_per_mol": {"ωB97M-V": -6.7, "PBE0-D3(BJ)": 0.5, "r²SCAN-D4": -10.5, "LC-ωPBE-D3(BJ)": 5.6, "ωB97M-V in C-PCM": -15.2}, "energy_without_thermal_terms_by_ωB97M-V_kJ_per_mol": -108.4, "centre": "Si6", "centre's_charge": 2.01, "centre's_neighbours": [{"atoms": "Si6–O5", "group": "OH(Si), which leaves", "length_ang": 2.49, "bond_order": 0.14, "charge": -0.9, "hydrogen_bonds_accepted": 0}, {"atoms": "Si6–F7", "group": "F", "length_ang": 1.66, "bond_order": 0.56, "charge": -0.62, "hydrogen_bonds_accepted": 0, "angle_from_the_leaving_atom": 77}, {"atoms": "Si6–F8", "group": "F", "length_ang": 1.643, "bond_order": 0.57, "charge": -0.62, "hydrogen_bonds_accepted": 0, "angle_from_the_leaving_atom": 175}, {"atoms": "Si6–F9", "group": "F", "length_ang": 1.689, "bond_order": 0.51, "charge": -0.6, "hydrogen_bonds_accepted": 1, "angle_from_the_leaving_atom": 85}, {"atoms": "Si6–F10", "group": "F", "length_ang": 1.698, "bond_order": 0.51, "charge": -0.61, "hydrogen_bonds_accepted": 1, "angle_from_the_leaving_atom": 83}, {"atoms": "Si6–O16", "group": "OH", "length_ang": 1.694, "bond_order": 0.65, "charge": -0.9, "hydrogen_bonds_accepted": 1, "angle_from_the_leaving_atom": 81}], "other_imaginary_modes_counted_as_real_per_cm": ["14i"]}, {"point": "the products' complex", "molecules": "SiHOF₄⁻ + SiH₄O₄ + 5 H₂O", "free_energy_at_25_C_kJ_per_mol": {"ωB97M-V": -19.8, "PBE0-D3(BJ)": -21.4, "r²SCAN-D4": -26.0, "LC-ωPBE-D3(BJ)": -12.2, "ωB97M-V in C-PCM": -30.6}, "energy_without_thermal_terms_by_ωB97M-V_kJ_per_mol": -119.9, "centre": "Si6", "centre's_charge": 2.04, "centre's_neighbours": [{"atoms": "Si6–O5", "group": "OH(Si), which leaves", "length_ang": 4.022, "bond_order": 0, "charge": -0.94, "hydrogen_bonds_accepted": 0}, {"atoms": "Si6–F7", "group": "F", "length_ang": 1.637, "bond_order": 0.59, "charge": -0.6, "hydrogen_bonds_accepted": 0}, {"atoms": "Si6–F8", "group": "F", "length_ang": 1.635, "bond_order": 0.59, "charge": -0.6, "hydrogen_bonds_accepted": 0}, {"atoms": "Si6–F9", "group": "F", "length_ang": 1.713, "bond_order": 0.49, "charge": -0.62, "hydrogen_bonds_accepted": 1}, {"atoms": "Si6–F10", "group": "F", "length_ang": 1.69, "bond_order": 0.53, "charge": -0.65, "hydrogen_bonds_accepted": 0}, {"atoms": "Si6–O16", "group": "OH", "length_ang": 1.655, "bond_order": 0.71, "charge": -0.9, "hydrogen_bonds_accepted": 1}]}], "barrier": {"at_25_C_kJ_per_mol": {"ωB97M-V": 26.8, "PBE0-D3(BJ)": 33.0, "r²SCAN-D4": 28.1, "LC-ωPBE-D3(BJ)": 30.7, "ωB97M-V in C-PCM": 29.1}, "range_over_the_methods_kJ_per_mol": 6.2, "that_range_as_percent_of_ωB97M-V's_barrier": 23, "by_ωB97M-V_it_runs": "from intermediate 2 to saddle 5", "its_parts_by_ωB97M-V_kJ_per_mol": {"energy_in_a_vacuum": -7.6, "the_continuum": 41.1, "zero_point_energy": -4.5, "thermal_enthalpy": 0.0, "minus_T_times_entropy": -2.2}, "the_same_rise_by_the_structures'_B3LYP-D4_kJ_per_mol": 30.4}, "rates": [{"celsius": 25, "barrier_by_ωB97M-V_kJ_per_mol": 26.8, "log10_of_the_rate_per_second_with_1_mol_per_L_of_etchant": {"ωB97M-V": 8.1, "PBE0-D3(BJ)": 7.0, "r²SCAN-D4": 7.9, "LC-ωPBE-D3(BJ)": 7.4, "ωB97M-V in C-PCM": 7.7}}, {"celsius": 80, "barrier_by_ωB97M-V_kJ_per_mol": 30.5, "log10_of_the_rate_per_second_with_1_mol_per_L_of_etchant": {"ωB97M-V": 8.4, "PBE0-D3(BJ)": 7.8, "r²SCAN-D4": 8.7, "LC-ωPBE-D3(BJ)": 7.3, "ωB97M-V in C-PCM": 8.2}}], "another_path": {"mechanism": "associative: the centre takes a new group, and the bond breaks afterwards", "points": ["the reactants' complex", {"point": "saddle 6", "what": "Between the two ends of its descents, Si6–O15 forms.", "unstable_mode_per_cm": "79i", "that_mode_mostly_changes": ["Si6–O15"], "free_energy_at_25_C_kJ_per_mol": {"ωB97M-V": 28.9, "PBE0-D3(BJ)": 26.6, "r²SCAN-D4": 20.1, "LC-ωPBE-D3(BJ)": 33.4, "ωB97M-V in C-PCM": 17.0}, "energy_without_thermal_terms_by_ωB97M-V_kJ_per_mol": -57.8, "centre": "Si6", "centre's_charge": 2.08, "centre's_neighbours": [{"atoms": "Si6–O5", "group": "O(Si), which leaves", "length_ang": 1.589, "bond_order": 0.77, "charge": -1.02, "hydrogen_bonds_accepted": 0}, {"atoms": "Si6–F7", "group": "F", "length_ang": 1.596, "bond_order": 0.64, "charge": -0.57, "hydrogen_bonds_accepted": 0, "angle_from_the_leaving_atom": 119}, {"atoms": "Si6–F8", "group": "F", "length_ang": 1.594, "bond_order": 0.65, "charge": -0.57, "hydrogen_bonds_accepted": 0, "angle_from_the_leaving_atom": 118}, {"atoms": "Si6–F9", "group": "F", "length_ang": 1.617, "bond_order": 0.61, "charge": -0.6, "hydrogen_bonds_accepted": 0, "angle_from_the_leaving_atom": 103}, {"atoms": "Si6–O15", "group": "OH₂", "length_ang": 2.396, "bond_order": 0.18, "charge": -0.76, "hydrogen_bonds_accepted": 0, "angle_from_the_leaving_atom": 81}]}, {"point": "intermediate 5", "what": "an adduct", "molecules": "Si₂H₅O₅F₃ + F⁻ + 5 H₂O", "free_energy_at_25_C_kJ_per_mol": {"ωB97M-V": 5.5, "PBE0-D3(BJ)": -5.9, "r²SCAN-D4": -12.7, "LC-ωPBE-D3(BJ)": 3.0, "ωB97M-V in C-PCM": -4.4}, "energy_without_thermal_terms_by_ωB97M-V_kJ_per_mol": -92.2, "centre": "Si6", "centre's_charge": 2.03, "centre's_neighbours": [{"atoms": "Si6–O5", "group": "O(Si), which leaves", "length_ang": 1.636, "bond_order": 0.7, "charge": -1.03, "hydrogen_bonds_accepted": 0}, {"atoms": "Si6–F7", "group": "F", "length_ang": 1.705, "bond_order": 0.5, "charge": -0.63, "hydrogen_bonds_accepted": 1, "angle_from_the_leaving_atom": 94}, {"atoms": "Si6–F8", "group": "F", "length_ang": 1.635, "bond_order": 0.61, "charge": -0.6, "hydrogen_bonds_accepted": 0, "angle_from_the_leaving_atom": 117}, {"atoms": "Si6–F9", "group": "F", "length_ang": 1.684, "bond_order": 0.52, "charge": -0.64, "hydrogen_bonds_accepted": 0, "angle_from_the_leaving_atom": 94}, {"atoms": "Si6–O14", "group": "OH₂", "length_ang": 1.72, "bond_order": 0.58, "charge": -0.75, "hydrogen_bonds_accepted": 0, "angle_from_the_leaving_atom": 119}]}, {"point": "saddle 7", "what": "Between the two ends of its descents, Si6–F10 forms.", "unstable_mode_per_cm": "70i", "that_mode_mostly_changes": ["Si6–F10"], "free_energy_at_25_C_kJ_per_mol": {"ωB97M-V": 23.7, "PBE0-D3(BJ)": 21.6, "r²SCAN-D4": 10.8, "LC-ωPBE-D3(BJ)": 26.2, "ωB97M-V in C-PCM": 14.8}, "energy_without_thermal_terms_by_ωB97M-V_kJ_per_mol": -73.4, "centre": "Si6", "centre's_charge": 2.02, "centre's_neighbours": [{"atoms": "Si6–O5", "group": "O(Si), which leaves", "length_ang": 1.651, "bond_order": 0.67, "charge": -1.03, "hydrogen_bonds_accepted": 0}, {"atoms": "Si6–F7", "group": "F", "length_ang": 1.67, "bond_order": 0.56, "charge": -0.62, "hydrogen_bonds_accepted": 0, "angle_from_the_leaving_atom": 93}, {"atoms": "Si6–F8", "group": "F", "length_ang": 1.631, "bond_order": 0.58, "charge": -0.61, "hydrogen_bonds_accepted": 0, "angle_from_the_leaving_atom": 107}, {"atoms": "Si6–F9", "group": "F", "length_ang": 1.648, "bond_order": 0.58, "charge": -0.61, "hydrogen_bonds_accepted": 0, "angle_from_the_leaving_atom": 149}, {"atoms": "Si6–F10", "group": "F", "length_ang": 2.885, "bond_order": 0.06, "charge": -0.65, "hydrogen_bonds_accepted": 3, "angle_from_the_leaving_atom": 76}, {"atoms": "Si6–O14", "group": "OH₂", "length_ang": 1.816, "bond_order": 0.47, "charge": -0.72, "hydrogen_bonds_accepted": 0, "angle_from_the_leaving_atom": 88}]}, "intermediate 2", "saddle 3", "intermediate 3", "saddle 4", "intermediate 4", "saddle 5", "the products' complex"], "barrier_at_25_C_kJ_per_mol": {"ωB97M-V": 30.0, "PBE0-D3(BJ)": 36.2, "r²SCAN-D4": 31.4, "LC-ωPBE-D3(BJ)": 33.4, "ωB97M-V in C-PCM": 30.3}}, "other_minima": [{"point": "intermediate 6", "what": "an adduct", "molecules": "Si₂H₄O₅F₃⁻ + F⁻ + H₃O⁺ + 4 H₂O", "free_energy_at_25_C_kJ_per_mol": {"ωB97M-V": -6.3, "PBE0-D3(BJ)": -14.6, "r²SCAN-D4": -20.6, "LC-ωPBE-D3(BJ)": -6.8, "ωB97M-V in C-PCM": -15.5}, "energy_without_thermal_terms_by_ωB97M-V_kJ_per_mol": -99.4, "centre": "Si6", "centre's_charge": 2.0, "centre's_neighbours": [{"atoms": "Si6–O5", "group": "O(Si), which leaves", "length_ang": 1.65, "bond_order": 0.67, "charge": -1.03, "hydrogen_bonds_accepted": 0}, {"atoms": "Si6–F7", "group": "F", "length_ang": 1.728, "bond_order": 0.47, "charge": -0.63, "hydrogen_bonds_accepted": 1, "angle_from_the_leaving_atom": 92}, {"atoms": "Si6–F8", "group": "F", "length_ang": 1.642, "bond_order": 0.59, "charge": -0.6, "hydrogen_bonds_accepted": 0, "angle_from_the_leaving_atom": 116}, {"atoms": "Si6–F9", "group": "F", "length_ang": 1.703, "bond_order": 0.51, "charge": -0.65, "hydrogen_bonds_accepted": 0, "angle_from_the_leaving_atom": 93}, {"atoms": "Si6–O14", "group": "OH", "length_ang": 1.671, "bond_order": 0.68, "charge": -0.87, "hydrogen_bonds_accepted": 1, "angle_from_the_leaving_atom": 122}]}], "net_reaction": {"about": "That bond's reaction with the neutral reagent, between separate molecules in the continuum with no explicit water, each at 1 mol/L but for water, which is pure. Against eight measured equilibria, ωB97M-V's net reactions are 28 kJ/mol (109%) too favourable for the four in which HF replaces a borate's OH, and 6 (47%) off on average for the rest. Against the NBS tables (Wagman et al., J. Phys. Chem. Ref. Data 11, Suppl. 2, 1982), ωB97M-V in SMD hydrates a lone HF 14 kJ/mol (43%) too weakly, and a water 4 kJ/mol (16%) too strongly, which by itself makes the side with HF too high.", "smiles": "F + O[Si](O)(O)O[Si](F)(F)F >> F[Si](F)(F)F + O[Si](O)(O)O", "free_energy_at_25_C_kJ_per_mol": {"ωB97M-V": -12.5, "PBE0-D3(BJ)": -11.0, "r²SCAN-D4": -15.7, "LC-ωPBE-D3(BJ)": -8.5, "CCSD(T)": -12.9, "ωB97M-V in C-PCM": -8.7}, "energy_without_thermal_terms_by_ωB97M-V_kJ_per_mol": -4.9}, "other_saddles_or_held_points": {"about": "These are the structures' own B3LYP-D4 energies, with no thermal terms, above the reactants' complex. None is on the paths above.", "list": [{"between": ["intermediate 6", "intermediate 5"], "is_a_saddle": true, "energy_kJ_per_mol": -18.4, "changing_bonds_ang": ["O–H 1.27", "O–H 1.15"]}, {"between": ["intermediate 6", "intermediate 3"], "is_a_saddle": true, "energy_kJ_per_mol": 13.3, "changing_bonds_ang": ["Si–F 2.45", "F–H 1.05", "O–H 1.33"]}]}, "starts_in_the_search": 9218, "series": ["Si–OSi(OH)₃, with OH or F on the centre, in which what changes is the number of F groups on the centre", "SiF–OSi(OH)₃, with F or OSi(OH)₃ on the centre, in which what changes is the number of OSi(OH)₃ groups on the centre", "SiF₃ bound to another Si through O, in which what changes is the group that leaves", "SiF₃ bound to a glass's dopant through O, in which what changes is the group that leaves", "MF₃–OM(OH)₃, in which what changes is the element M", "MF₃–OSi(OH)₃, in which what changes is the element M", "SiF₃–OSi(OH)₃ with each etchant"], "structures_ang": {"the separate cluster": ["O -0.281 1.280 1.276", "Si -0.908 -0.029 0.536", "O -2.305 0.234 -0.246", "O -1.263 -1.268 1.523", "O 0.275 -0.456 -0.522", "Si 1.671 -0.263 -1.237", "F 1.926 1.240 -1.670", "F 1.758 -1.148 -2.545", "F 2.882 -0.685 -0.307", "H -0.795 1.749 1.951", "H -2.367 0.950 -0.896", "H -0.592 -1.604 2.136"], "the reactants' complex": ["O 0.630 1.236 1.525", "Si -0.828 0.499 1.562", "O -0.941 -0.623 2.722", "O -2.012 1.584 1.763", "O -1.020 -0.220 0.080", "Si -1.768 -1.089 -0.997", "F -2.341 -2.461 -0.441", "F -3.058 -0.334 -1.549", "F -0.886 -1.404 -2.275", "F 0.885 -2.335 2.470", "O 2.629 -0.495 1.776", "O 0.602 -2.796 -0.078", "O 1.469 1.579 -1.171", "O -2.600 2.929 -0.456", "O -0.939 1.942 -2.371", "O 2.415 -1.026 -0.996", "H 1.432 0.647 1.667", "H -0.233 -1.352 2.690", "H -2.258 2.132 0.962", "H 2.754 -0.678 0.820", "H 2.064 -1.251 2.093", "H 0.697 -2.698 0.911", "H 0.731 -3.738 -0.262", "H 1.807 0.657 -1.238", "H -0.035 1.802 -1.983", "H 1.188 1.642 -0.235", "H -2.419 3.878 -0.378", "H -1.988 2.605 -1.170", "H -0.806 2.552 -3.111", "H 3.072 -1.448 -1.568", "H 1.758 -1.735 -0.760"], "saddle 1": ["O 3.356 1.080 -1.988", "Si 2.160 0.295 -1.194", "O 2.342 0.350 0.425", "O 2.244 -1.214 -1.763", "O 0.730 1.002 -1.565", "Si -0.659 1.725 -1.783", "F -0.444 2.595 -3.127", "F -1.065 2.890 -0.778", "F -1.893 0.830 -2.239", "F -1.217 0.543 0.223", "O 0.807 -3.044 -0.526", "O -3.702 1.351 0.771", "O 0.568 1.786 1.760", "O -1.687 -1.906 -0.781", "O -1.075 -1.070 2.421", "O 1.512 -1.951 1.916", "H 3.493 2.023 -1.809", "H 1.741 0.957 0.949", "H 1.698 -1.935 -1.323", "H -0.113 -2.698 -0.636", "H 1.052 -2.786 0.397", "H -4.200 0.541 0.949", "H -2.787 1.041 0.567", "H -0.191 1.426 1.239", "H 0.583 2.737 1.574", "H -1.537 -0.986 -0.458", "H -1.941 -1.807 -1.710", "H -1.120 -0.491 3.196", "H -1.171 -0.467 1.651", "H 0.612 -1.643 2.178", "H 1.903 -1.176 1.461"], "intermediate 1": ["O 1.266 2.624 0.565", "Si 0.273 1.345 0.406", "O 0.415 0.760 -1.121", "O -1.213 1.927 0.736", "O 0.595 0.134 1.455", "Si 1.624 -1.084 1.828", "F 0.364 -1.972 2.580", "F 2.406 -1.072 3.261", "F 1.825 -2.335 0.794", "F 2.977 -0.328 1.119", "O -3.183 0.070 0.815", "O 2.650 1.268 -2.630", "O -3.434 0.018 -1.940", "O -1.779 -2.257 0.947", "O 3.784 1.982 -0.215", "O -1.048 -1.394 -1.622", "H 2.216 2.491 0.303", "H -0.093 -0.077 -1.338", "H -3.471 0.125 -0.961", "H 1.818 1.024 -2.156", "H -2.748 -0.808 0.963", "H -1.890 -0.940 -1.861", "H -1.044 -2.231 1.597", "H 2.982 0.437 -3.003", "H -3.256 0.908 -2.281", "H -2.220 -3.111 1.075", "H -3.888 0.142 1.476", "H 3.746 1.139 0.276", "H 3.526 1.731 -1.135", "H -1.958 1.277 0.812", "H -1.242 -1.792 -0.744"], "saddle 2": ["O -1.531 0.358 1.122", "Si -0.635 1.623 0.588", "O -1.411 2.277 -0.691", "O -0.551 2.776 1.754", "O 0.846 1.103 0.186", "Si 2.459 1.498 0.182", "F 3.903 1.274 0.942", "F 2.770 2.467 -1.096", "F 2.183 2.799 1.245", "F 2.778 0.067 -0.678", "O -0.119 -1.771 1.915", "O -1.508 0.337 -2.607", "O -0.543 -2.823 -0.527", "O -2.829 -1.179 -0.766", "O 0.851 -1.172 -2.247", "O 2.097 -0.211 2.534", "H -1.043 -0.403 1.540", "H -1.500 1.681 -1.476", "H -1.434 -2.430 -0.642", "H -1.898 0.462 -3.485", "H -0.455 -2.377 2.592", "H 2.904 -0.739 2.462", "H -2.530 -0.593 -0.031", "H -2.120 -0.263 -2.114", "H 0.021 -2.291 -1.142", "H -3.786 -1.288 -0.659", "H -0.214 -2.246 1.042", "H 0.099 -0.566 -2.426", "H 1.475 -0.664 -1.694", "H 0.351 3.126 1.871", "H 1.369 -0.829 2.305"], "intermediate 2": ["O 1.178 2.903 0.133", "Si 0.181 1.682 -0.304", "O -0.048 1.638 -1.947", "O -1.245 2.065 0.388", "O 0.765 0.253 0.185", "Si 1.466 -1.216 -0.454", "F 1.476 -1.886 1.089", "F 3.051 -0.605 -0.297", "F 2.070 -2.671 -1.077", "F 1.341 -0.640 -2.059", "O -3.185 0.148 0.160", "O -0.097 -0.031 2.808", "O -1.966 -0.562 -2.208", "O -1.785 -1.728 1.544", "O 3.736 2.008 -0.024", "O -0.277 -1.935 -0.670", "H 2.144 2.685 0.077", "H 0.541 0.983 -2.369", "H -2.578 -0.329 -1.472", "H 0.550 -0.467 3.382", "H -2.841 -0.575 0.739", "H -0.866 -1.449 -1.325", "H -1.224 -1.190 2.164", "H 0.351 0.046 1.932", "H -1.475 0.268 -2.365", "H -2.102 -2.493 2.046", "H -4.105 0.302 0.422", "H 3.544 1.052 -0.142", "H 4.195 2.274 -0.836", "H -1.992 1.424 0.303", "H -0.804 -1.955 0.178"], "saddle 3": ["O -1.882 0.461 1.029", "Si -0.832 1.630 0.533", "O -1.675 2.331 -0.699", "O -0.602 2.766 1.705", "O 0.561 1.022 0.034", "Si 2.105 0.636 0.725", "F 3.589 0.127 1.397", "F 2.709 2.209 0.512", "F 1.557 1.059 2.305", "F 2.691 0.195 -0.837", "O -0.662 -1.271 2.659", "O -1.512 0.395 -2.850", "O 0.340 -2.219 -0.835", "O -2.214 -1.501 -0.849", "O 1.056 -0.669 -2.817", "O 1.496 -1.083 0.981", "H -1.513 -0.167 1.712", "H -1.351 3.178 -1.041", "H -0.645 -2.040 -0.768", "H -1.588 1.163 -2.248", "H -0.463 -0.908 3.535", "H 2.206 -1.665 1.290", "H -2.258 -0.809 -0.144", "H -1.881 -0.341 -2.318", "H 0.627 -1.728 -1.674", "H -2.952 -2.108 -0.687", "H 0.191 -1.224 2.158", "H 0.207 -0.166 -2.869", "H 1.632 -0.165 -2.202", "H 0.190 2.574 2.238", "H 0.873 -1.682 0.023"], "intermediate 3": ["O -1.887 0.457 1.025", "Si -0.836 1.627 0.535", "O -1.676 2.334 -0.696", "O -0.607 2.758 1.714", "O 0.558 1.021 0.037", "Si 2.104 0.633 0.730", "F 3.601 0.146 1.399", "F 2.703 2.210 0.500", "F 1.564 1.082 2.310", "F 2.691 0.192 -0.837", "O -0.650 -1.271 2.641", "O -1.498 0.402 -2.851", "O 0.317 -2.220 -0.842", "O -2.207 -1.501 -0.848", "O 1.051 -0.691 -2.787", "O 1.504 -1.066 0.999", "H -1.514 -0.173 1.705", "H -1.351 3.181 -1.034", "H -0.671 -2.030 -0.773", "H -1.576 1.168 -2.247", "H -0.452 -0.912 3.519", "H 2.215 -1.643 1.315", "H -2.255 -0.808 -0.144", "H -1.875 -0.334 -2.326", "H 0.616 -1.716 -1.682", "H -2.935 -2.119 -0.681", "H 0.204 -1.214 2.137", "H 0.211 -0.174 -2.856", "H 1.635 -0.182 -2.181", "H 0.191 2.562 2.239", "H 0.824 -1.720 -0.023"], "saddle 4": ["O -2.646 0.993 2.296", "Si -1.873 0.046 1.202", "O -2.745 -0.190 -0.164", "O -1.608 -1.336 2.002", "O -0.443 0.743 0.727", "Si -0.278 2.249 -0.341", "F 0.528 3.028 0.930", "F -0.149 3.618 -1.329", "F -1.779 2.792 0.291", "F 1.236 1.655 -0.889", "O 1.330 -2.231 -0.608", "O 3.384 1.379 0.714", "O 1.550 -0.468 1.359", "O 0.122 -0.853 -2.554", "O -1.108 1.341 -1.613", "O -0.769 -3.468 0.635", "H -2.708 1.921 2.017", "H -2.336 0.324 -0.909", "H -1.307 -2.146 1.502", "H 0.910 -1.724 -1.361", "H -1.410 1.912 -2.333", "H 2.085 -2.708 -0.983", "H 4.142 1.054 0.206", "H 1.595 -1.171 0.648", "H 2.335 0.129 1.211", "H -0.596 -1.385 -2.930", "H -0.321 -0.029 -2.209", "H 0.557 0.178 1.052", "H 2.719 1.651 0.044", "H -0.451 -4.175 1.216", "H 0.036 -3.129 0.171"], "intermediate 4": ["O 2.106 2.310 -1.014", "Si 1.774 0.774 -0.635", "O 2.049 -0.278 -1.861", "O 2.754 0.365 0.590", "O 0.179 0.613 -0.123", "Si -1.428 0.502 -1.252", "F -0.338 0.934 -2.485", "F -2.709 0.452 -2.335", "F -1.679 2.168 -0.932", "F -1.047 -1.132 -1.500", "O 0.020 -2.962 0.283", "O 2.081 -1.959 1.717", "O 0.027 -0.105 2.378", "O -2.004 -1.895 1.870", "O 0.151 4.038 -1.567", "O -2.343 0.075 0.141", "H 1.388 2.957 -1.258", "H 1.396 -0.227 -2.580", "H 0.808 -0.689 2.457", "H 2.693 -2.647 2.018", "H -0.192 -2.339 -0.440", "H -2.736 0.840 0.583", "H 1.389 -2.410 1.162", "H 0.053 0.353 0.858", "H -0.733 -0.730 2.418", "H -2.821 -2.164 2.314", "H -0.708 -2.796 0.922", "H -0.603 3.429 -1.408", "H 0.101 4.263 -2.509", "H 2.629 -0.534 0.996", "H -2.256 -1.207 1.191"], "saddle 5": ["O 1.890 1.852 -1.479", "Si 1.439 0.592 -0.560", "O 1.130 -0.742 -1.490", "O 2.689 0.226 0.415", "O 0.072 0.980 0.275", "Si -2.126 0.934 -0.894", "F -2.546 1.082 0.705", "F -3.632 0.952 -1.552", "F -2.052 -0.739 -0.675", "F -1.913 2.618 -0.945", "O 0.798 -3.061 0.154", "O 2.267 -1.852 2.078", "O -0.087 -0.348 2.604", "O -1.611 -2.338 1.425", "O 0.343 4.039 -1.519", "O -1.121 0.728 -2.242", "H 1.335 2.677 -1.505", "H 0.307 -0.587 -2.001", "H 0.781 -0.800 2.649", "H 2.984 -2.368 2.474", "H 0.876 -2.326 -0.492", "H -0.846 1.552 -2.668", "H 1.806 -2.447 1.428", "H -0.031 0.538 1.167", "H -0.705 -1.067 2.342", "H -2.354 -2.875 1.740", "H -0.081 -2.929 0.572", "H -0.526 3.628 -1.328", "H 0.256 4.408 -2.412", "H 2.615 -0.542 1.038", "H -1.960 -1.784 0.695"], "the products' complex": ["O 2.173 2.008 -1.184", "Si 1.687 0.825 -0.146", "O 1.025 -0.369 -1.052", "O 2.999 0.219 0.609", "O 0.608 1.486 0.881", "Si -2.648 0.750 -1.362", "F -2.712 1.108 0.234", "F -4.083 0.494 -2.105", "F -2.608 -0.912 -0.946", "F -2.745 2.396 -1.733", "O 0.731 -2.803 0.369", "O 2.198 -1.696 2.360", "O -0.178 -0.219 2.798", "O -1.756 -2.003 1.370", "O 0.243 2.629 -3.143", "O -1.218 0.561 -2.173", "H 2.567 2.814 -0.815", "H 0.158 -0.147 -1.486", "H 0.648 -0.741 2.875", "H 2.779 -2.285 2.865", "H 0.852 -2.029 -0.224", "H -0.822 1.379 -2.573", "H 1.727 -2.262 1.692", "H 0.263 0.900 1.612", "H -0.806 -0.834 2.353", "H -2.447 -2.554 1.767", "H -0.168 -2.666 0.741", "H -0.119 3.510 -2.961", "H 0.971 2.517 -2.493", "H 2.838 -0.473 1.300", "H -2.156 -1.603 0.568"], "saddle 6": ["O -1.557 2.453 0.517", "Si -1.342 0.853 0.259", "O -1.714 0.171 1.695", "O -2.236 0.320 -0.973", "O 0.242 0.503 -0.029", "Si 1.705 0.926 -0.481", "F 2.239 2.378 -0.093", "F 2.239 0.412 -1.893", "F 2.650 0.035 0.481", "F -1.210 -1.310 -2.563", "O 0.239 0.867 3.615", "O 1.352 -1.636 3.278", "O 0.134 -2.691 -0.814", "O -0.850 -2.331 1.739", "O 0.436 2.325 -1.956", "O -0.373 0.708 -3.950", "H -1.345 3.037 -0.228", "H -1.475 -0.806 1.752", "H -1.843 -0.360 -1.620", "H -0.501 0.718 2.986", "H 0.140 1.776 -2.735", "H 0.775 1.563 3.205", "H 1.032 -0.720 3.469", "H -0.373 -2.189 -1.511", "H 0.113 -3.616 -1.100", "H -0.512 -2.495 0.823", "H -0.042 -2.188 2.287", "H 0.956 3.050 -2.335", "H 1.404 -2.072 4.142", "H -0.659 -0.118 -3.465", "H 0.377 0.436 -4.500"], "intermediate 5": ["O -1.015 -1.046 -2.846", "Si -0.198 0.080 -2.004", "O 0.242 1.222 -3.086", "O -1.166 0.685 -0.825", "O 1.124 -0.577 -1.311", "Si 2.028 -0.717 0.046", "F 2.682 0.852 -0.079", "F 3.541 -1.312 -0.123", "F 1.478 -2.266 0.410", "F -0.475 2.893 0.193", "O -1.959 -3.016 -1.247", "O 0.984 2.172 2.125", "O -2.293 -1.174 0.796", "O 1.373 -0.211 1.554", "O -0.460 -1.479 2.751", "O 1.554 3.010 -1.492", "H 1.242 0.818 1.808", "H 0.766 1.958 -2.675", "H -0.918 1.568 -0.393", "H -2.802 -3.392 -1.544", "H -2.184 -2.463 -0.462", "H -0.279 -2.425 2.864", "H 0.478 2.227 2.950", "H -1.943 -0.419 0.253", "H -3.198 -0.928 1.042", "H 0.368 2.506 1.393", "H -1.380 -1.814 -2.332", "H -1.199 -1.424 2.088", "H 0.670 -0.791 2.050", "H 2.140 2.367 -1.051", "H 0.797 3.098 -0.855"], "saddle 7": ["O -3.223 2.533 0.773", "Si -2.381 1.124 0.774", "O -1.848 0.851 2.298", "O -3.489 0.033 0.287", "O -1.082 1.195 -0.195", "Si -0.393 0.911 -1.669", "F -1.770 0.194 -2.284", "F -0.506 2.293 -2.528", "F 0.504 -0.070 -2.643", "F 0.041 -1.548 -0.223", "O 1.485 1.758 1.625", "O 2.355 -2.369 -0.994", "O -2.401 -2.348 -0.308", "O 1.202 1.354 -0.922", "O 3.349 0.064 -1.567", "O 0.389 -0.654 2.133", "H 1.430 -2.091 -0.730", "H -1.044 0.276 2.369", "H -3.149 -0.876 0.064", "H 1.268 1.556 0.070", "H 1.198 0.866 1.947", "H 4.069 0.256 -0.947", "H 2.244 -2.921 -1.782", "H -2.517 -3.000 0.399", "H -1.433 -2.094 -0.279", "H 2.052 0.869 -1.206", "H -2.787 3.320 1.132", "H 3.069 -0.873 -1.370", "H 2.431 1.817 1.828", "H 0.655 -1.367 2.731", "H 0.281 -1.060 1.216"], "intermediate 6": ["O -1.004 -1.049 -2.830", "Si -0.198 0.101 -2.012", "O 0.181 1.253 -3.108", "O -1.194 0.686 -0.833", "O 1.154 -0.474 -1.328", "Si 2.026 -0.704 0.053", "F 2.773 0.848 -0.094", "F 3.520 -1.362 -0.132", "F 1.401 -2.272 0.279", "F -0.408 2.936 0.310", "O -1.965 -3.014 -1.241", "O 0.898 2.199 2.120", "O -2.292 -1.194 0.814", "O 1.451 -0.220 1.545", "O -0.472 -1.601 2.821", "O 1.658 2.937 -1.516", "H 1.147 1.220 1.913", "H 0.760 1.958 -2.722", "H -0.939 1.530 -0.380", "H -2.812 -3.374 -1.545", "H -2.185 -2.465 -0.450", "H -0.330 -2.556 2.904", "H 0.379 2.193 2.941", "H -1.950 -0.438 0.274", "H -3.197 -0.953 1.063", "H 0.232 2.580 1.251", "H -1.370 -1.811 -2.307", "H -1.184 -1.504 2.141", "H 0.814 -0.828 2.007", "H 2.177 2.248 -1.051", "H 0.932 3.132 -0.887"]}, "run_times": ["search by a learned potential (OrbMol-v2) plus a model of solvation (31 atoms): 692 s on 32 vCPUs (AMD EPYC).", "convergence of saddles, with the descents to their ends, by B3LYP-D4 in C-PCM water, in PySCF, 9 runs (31 atoms): 484 to 2,301 s each on 16 vCPUs (AMD EPYC, Intel Xeon).", "relaxation of the lowest candidates by B3LYP-D4 in C-PCM water, in PySCF, 9 runs (31 atoms): 472 to 1,161 s each on 16 vCPUs (AMD EPYC, Intel Xeon).", "vibrations by B3LYP-D4 in C-PCM water, in PySCF, 15 runs (31 atoms): 924 to 1,498 s each on 32 vCPUs (AMD EPYC, Intel Xeon).", "search by a learned potential (OrbMol-v2) plus a model of solvation, 2 runs (12 to 19 atoms): 83 to 645 s each on 16 vCPUs (AMD EPYC, Intel Xeon).", "relaxation of the lowest candidates by B3LYP-D4 in C-PCM water, in PySCF, 5 runs (2 to 19 atoms): 12 to 435 s each on 4 vCPUs (AMD EPYC, Intel Xeon).", "vibrations by B3LYP-D4 in C-PCM water, in PySCF, 2 runs (12 to 19 atoms): 113 to 385 s each on 16 vCPUs (AMD EPYC).", "search by a learned potential (OrbMol-v2) plus a model of solvation, 3 runs (2 to 9 atoms): 11 to 208 s each on 4 vCPUs (AMD EPYC, Intel Xeon).", "vibrations by B3LYP-D4 in C-PCM water, in PySCF, 3 runs (2 to 9 atoms): 7 to 62 s each on 4 vCPUs (AMD EPYC).", "def2-TZVPD single points in PySCF, in four functionals in SMD water, and in ωB97M-V also in C-PCM and a vacuum, 15 runs (31 atoms): 875 to 1,698 s each on 8 vCPUs (AMD EPYC, Intel Xeon).", "def2-TZVPD single points in PySCF, in four functionals in SMD water, and in ωB97M-V also in C-PCM and a vacuum, 5 runs (2 to 19 atoms): 11 to 246 s each on 4 vCPUs (AMD EPYC, Intel Xeon)."]}